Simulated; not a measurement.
{"formula": "La5RuGa2", "space_group": "Pbam", "property": "Bader charges", "method": {"name": "r²SCAN, with Bader's analysis of the density", "program": "our DFT code", "known_error": "In our tests on over 100 crystals, our DFT code's and VASP's mean charges of an element differed by 0.01 e in the median, and by about 0.3 e at most, in perchlorates, where our DFT code's match a calculation with all the electrons."}, "notes": ["Sites are numbered by element in the order of the structure's list, and are given only where an element's atoms differ by 0.05 e or more.", "A Bader charge is not an oxidation state: in a salt it's usually smaller, and in an alloy it also counts how the atoms share the space.", "Our own script averages the atoms' charges, and gives any maximum of the density on a bond between two like atoms of a non-metal or metalloid to those atoms.", "Electrons between the atoms, as in an electride, count as an atom's unless the density has a maximum there."], "values": {"mean_charges_e": {"La": 1.07, "Ru": -1.95, "Ga": -1.69}, "charges_of_unlike_sites_e": {"La1": 0.98, "La2": 1.13, "La3": 1.04}, "mean_basin_volumes_Å3": {"La": 26.7, "Ru": 32.5, "Ga": 34.6}}, "structure": {"cell": {"a": 8.089, "b": 12.216, "c": 4.765}, "sites": [["La", "2a", 0, 0, 0], ["La", "4g", 0.1434, 0.2987, 0], ["La", "4h", 0.1864, 0.5754, 0.5], ["Ru", "2c", 0, 0.5, 0], ["Ga", "4h", 0.0706, 0.8331, 0.5]], "relaxed_in": "r²SCAN", "starting_structure": "a calculated one from the Alexandria database"}, "ground_state": {"method": "r²SCAN", "program": "our DFT code", "energy_above_hull_meV_per_atom": 2, "magnetic_order": "none"}, "run_times": {"this_property": ["Our DFT code, r²SCAN single point with Bader charges (16 atoms, 192 k-points): 24 s on 16 vCPUs (AMD EPYC)."]}}